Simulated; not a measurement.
{"formula": "C6H18N2O6S2Zn", "space_group": "C2/c", "property": "surface energy and band edges", "of": {"face": "(1 0 0)", "termination": "half a plane of Zn, with O at 0.35 Å, H at 0.91 Å and HO at 1.63 Å beneath it as cut"}, "method": {"name": "r²SCAN+rVV10 on a slab", "program": "dft"}, "notes": ["The cut leaves half of one plane on each side, and a face that ends in a whole plane can have very different values.", "The cut breaks 5.9 Zn–O (1.93 to 1.96 Å) bonds per nm², besides 5.9 H···O (1.81 Å) hydrogen bonds, for the two new faces together.", "The slab is bare and stoichiometric. A learned potential (PET-OMat) chose its cut and starting positions, from which r²SCAN+rVV10 relaxed it.", "The remaining notes are on the crystal's structure and ground state.", "The gap in r²SCAN+rVV10 is typically 20 to 30% too narrow, by our tests."], "caution": "Some of these results are doubtful; see the notes after them.", "values": {"surface_energy_J_per_m2": null, "ionisation_energy_eV": null, "electron_affinity_eV": null}, "structure": {"cell": {"a": 20.112, "b": 8.481, "c": 8.037, "beta": 107.83}, "sites": [["N", "8f", 0.0903, 0.1403, 0.0031], ["H", "8f", 0.0474, 0.1986, 0.019], ["H", "8f", 0.0856, 0.1418, 0.8703], ["H", "8f", 0.0901, 0.0247, 0.0461], ["H", "8f", 0.1319, 0.1773, 0.3422], ["H", "8f", 0.1459, 0.3487, 0.0888], ["H", "8f", 0.1959, 0.0516, 0.3071], ["H", "8f", 0.1961, 0.1925, 0.0444], ["H", "8f", 0.2113, 0.3985, 0.413], ["H", "8f", 0.2245, 0.2027, 0.6532], ["Zn", "4e", 0, 0.4728, 0.25], ["C", "8f", 0.1557, 0.2222, 0.1043], ["C", "8f", 0.1776, 0.174, 0.2951], ["C", "8f", 0.2341, 0.2818, 0.4077], ["O", "8f", 0.0182, 0.3339, 0.4545], ["O", "8f", 0.0849, 0.4206, 0.75], ["O", "8f", 0.0898, 0.1497, 0.6601], ["S", "8f", 0.0908, 0.3181, 0.5968]], "relaxed_in": "r²SCAN+rVV10", "starting_structure": "a measured one from the Crystallography Open Database", "slab": {"atoms": 140, "thickness_A": 19.1, "surface_cell": {"a": 8.04, "b": 8.48, "gamma": 90.0}}}, "ground_state": {"method": "r²SCAN+rVV10", "program": "dft", "energy_above_hull_meV_per_atom": 134, "magnetic_order": "none"}, "notes_on_the_results": {"notes": ["More than 3.5 Å below the face, neighbouring atoms move 0.6 Å against each other as the slab relaxes, so it may no longer be a piece of this crystal. So its figures are unreliable, and none is given as a value.", "The remaining notes are on the crystal's structure and ground state.", "Its volume ends 5% smaller than in the measured structure from which it began. The calculation leaves out thermal and zero-point expansion."], "on_the_method": {"known_error": "None applies, since it gives no value."}}, "run_times": {"this_property": ["The learned potential PET-OMat, first guess at the structure, which DFT may not use (70 atoms): 33 s on 4 vCPUs (AMD EPYC).", "The learned potential PET-OMat, screening and relaxations of candidate slabs, 8 runs: from 11 s (at most 128 atoms) to 13 min (at most 200 atoms, 1 face) on 16 vCPUs, summing to 47 min.", "r²SCAN+rVV10 single point, 19 runs: from 9 s (70 atoms, 3×3×3 k-mesh) to 8.4 min (210 atoms, 25 k-points, cell with vacuum) on 16 vCPUs, summing to 42 min.", "r²SCAN+rVV10 relaxation in a fixed cell, 4 runs (cell with vacuum): from 43 s (140 atoms, 4 k-points, 12 steps) to 7.5 min (210 atoms, 20 k-points, 21 steps) on 16 vCPUs, summing to 11 min.", "HSE06 single point with band energies (70 atoms, 9 k-points, bands at 1 k-point): 21 s on 16 vCPUs (Intel Xeon).", "r²SCAN+rVV10 single point with band energies, 2 runs (70 atoms, bands at 1 k-point): 7 s (15 k-points) and 8 s (9 k-points) on 16 vCPUs (AMD EPYC).", "HSE06 single point (140 atoms, 6 k-points, cell with vacuum): 4.5 min on 16 vCPUs (AMD EPYC).", "Together these used 28 vCPU-hours.", "These runs were for 6 cuts of its faces together."]}}